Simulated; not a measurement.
{"formula": "Sn2SCl2", "space_group": "P2_1/m", "property": "Mössbauer parameters", "of": {"nucleus": "119Sn"}, "method": {"name": "r²SCAN+rVV10", "program": "dft", "known_error": "In our tests its isomer shifts missed 27 measured ones by 0.12 mm/s on average, and its splittings were typically a quarter off, and too large for tin(II)."}, "notes": ["The parameters are for atoms at rest. Velocities are for the γ ray of 23.87 keV. The splitting has the sign of eQVzz, for the excited level's tabulated quadrupole moment Q of −132 mb (Stone, IAEA, INDC(NDS)-0833, 2021). A site's number counts its element's sites in the structure's order.", "The isomer shift is against CaSnO₃ or SnO₂, from the density at the nucleus by a straight line that is fitted to the measured shifts of 27 sites. How well it ranks similar crystals hasn't been tested.", "Spin–orbit coupling is left out, which can move the gradients at and beside Sn. In our tests it moved some heavy elements' by next to nothing, and Bi's in Bi₂Se₃ by over half.", "The remaining notes are on the crystal's structure and ground state.", "The gap in r²SCAN+rVV10 is typically 20 to 30% too narrow, by our tests."], "caution": "The crystal's structure or ground state is in some doubt; see the notes after the results.", "structure": {"cell": {"a": 5.203, "b": 3.923, "c": 14.764, "beta": 113.92}, "sites": [["Sn", "2e", 0.2293, 0.25, 0.1127], ["Sn", "2e", 0.2062, 0.25, 0.6448], ["S", "2e", 0.1349, 0.25, 0.9247], ["Cl", "2e", 0.7365, 0.25, 0.4876], ["Cl", "2e", 1.0708, 0.25, 0.3046]], "relaxed_in": "r²SCAN+rVV10", "starting_structure": "a calculated one from the Alexandria database"}, "values": {"sites": {"Sn1": {"isomer_shift_mm_per_s": 3.11, "quadrupole_splitting_mm_per_s": 1.56, "Vzz_1e21_V_per_m2": -18.5, "asymmetry": 0.33, "Vzz_axis": "at 49° to its shortest bond (to S)"}, "Sn2": {"isomer_shift_mm_per_s": 3.8, "quadrupole_splitting_mm_per_s": 0.89, "Vzz_1e21_V_per_m2": -10.6, "asymmetry": 0.27, "Vzz_axis": "at 14° to its shortest bond (to Cl)"}}, "mean_isomer_shift_mm_per_s": 3.45}, "ground_state": {"method": "r²SCAN+rVV10", "program": "dft", "energy_above_hull_meV_per_atom": 80, "magnetic_order": "none"}, "notes_on_the_results": {"notes": ["By Löwdin's projections, Sn1's valence shell holds 1.77 s and 1.78 p electrons, of which the p orbital along the axis of Vzz holds 0.77 electrons, and the two across it 0.51 each on average; Sn2's valence shell holds 1.88 s and 1.45 p electrons, of which the p orbital along the axis of Vzz holds 0.56 electrons, and the two across it 0.44 each on average. These counts move charge from anions to cations, so they compare only between sites with like neighbours, and to about 0.03 electron. In our tests such counts followed large changes of a gradient, but not always those of about 10%. In a few test crystals an s electron was worth about +3.6 mm/s of shift, and a p electron −0.4.", "The remaining notes are on the crystal's structure and ground state.", "The crystal's relaxation moved far from the starting structure."]}, "run_times": {"this_property": ["r²SCAN+rVV10 single point with electric field gradients (10 atoms, 140 k-points): 10 s on 16 vCPUs (Intel Xeon).", "r²SCAN+rVV10 single point (10 atoms, 140 k-points): 12 s on 16 vCPUs (Intel Xeon).", "Together these used 5.9 vCPU-minutes."]}}